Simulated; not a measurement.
{"series": "Crystals of M(C4H10NS)2 (C4H10NS is CN(C)CC[S-])", "what_changes": "the metal M, or the crystal's form", "about": "These values are gathered from the members' own records, and the series may have further members that aren't given here. A pair of members is compared in the methods that have both. The methods disagree on it if two put it in opposite orders, each by more than any stated margin, and it's otherwise too close to tell if one is within that margin. Signs are counted likewise. A percentage is null where the mean size is within the margin. Agreement between methods doesn't show that they're right.", "quantities": [{"quantity": "the static energy of sublimation, in kJ/mol", "methods_and_checks": ["Plane-wave PAW DFT in VASP 6.6.1, at 520 eV, without spin–orbit coupling. rev-vdW-DF2 relaxed the crystal, with its cell and in its starting symmetry unless a mode at Γ proved clearly unstable, and the free molecule. r²SCAN-D4, r²SCAN+rVV10 and, in all but the dearest crystals, PBE0-D4 are single points on those structures. The compound is taken to stay this crystal and to evaporate whole: melting, other crystal forms, the loss of a ligand and decomposition weren't calculated, so a value doesn't show that it can be sublimed. In a check against measurements, rev-vdW-DF2 met our marks for enthalpies and temperatures, but missed our mark for changes between like compounds. They're mostly halides, carbonyls, cyclopentadienyls and β-diketonates, with no amide or alkoxide. Some vibrations, single points and gases' shapes were redone after its first scores. On 69 measured crystals the enthalpy's mean error was 13% in rev-vdW-DF2, 13% in r²SCAN-D4, 19% in r²SCAN+rVV10 and 11% in PBE0-D4, with biases of +8%, +3%, +17% and +3%. Part of that is the measurements', as two of one compound differ by 13% on average, in the 39 that have several. In rev-vdW-DF2 the change between 92 like pairs was off by 14 kJ/mol (81% of its mean size), with the right sign in 40 of the 53 changes of 10 kJ/mol or more. On 29, the kelvins at which a measured pressure is reached were off by 8%, 12%, 8% and 12%, in that order of methods, and the pressures by a mean 1.0, 1.6, 1.0 and 1.7 powers of ten. For the 16 metal-organics, hypothetical packings included, log10 of the calculated pressure over the measured one averaged +1.2, +1.9, +0.1 and +2.4, and 9 M(acac)3's entropies of sublimation were 12 to 20% too high, which r²SCAN+rVV10's high enthalpies offset. Hypothetical packings were off by 24% in 25 enthalpies and 15% in 6 temperatures, in rev-vdW-DF2. The worst temperature, ZrBr4's, was off by -44%."], "members": [{"member": "Pb(C4H10NS)2 in P2_12_12_1, COD 7026849", "rev-vdW-DF2": 128.8, "r²SCAN-D4": 119.6, "r²SCAN+rVV10": 133.3, "PBE0-D4": 121.8}, {"member": "Pb(C4H10NS)2 in P2_12_12_1, COD 7026850", "rev-vdW-DF2": 128.7, "r²SCAN-D4": 119.5, "r²SCAN+rVV10": 133.3, "PBE0-D4": 121.6}], "agreement": {"margin": 2.0, "all methods": {"on_each_member's_sign": {"agree": 2, "disagree": 0}, "on_each_pair's_order": {"agree": 0, "disagree": 0, "too_close_to_tell": 1}}, "r²SCAN-D4 against rev-vdW-DF2": {"on_each_member's_sign": {"agree": 2, "disagree": 0}, "on_each_pair's_order": {"agree": 0, "disagree": 0, "too_close_to_tell": 1}, "mean_difference": -9.2, "mean_absolute_difference_as_percent_of_the_mean_size": 7.1, "mean_absolute_difference_in_changes_between_members_as_percent_of_their_mean_size": null}, "r²SCAN+rVV10 against rev-vdW-DF2": {"on_each_member's_sign": {"agree": 2, "disagree": 0}, "on_each_pair's_order": {"agree": 0, "disagree": 0, "too_close_to_tell": 1}, "mean_difference": 4.55, "mean_absolute_difference_as_percent_of_the_mean_size": 3.5, "mean_absolute_difference_in_changes_between_members_as_percent_of_their_mean_size": null}, "PBE0-D4 against rev-vdW-DF2": {"on_each_member's_sign": {"agree": 2, "disagree": 0}, "on_each_pair's_order": {"agree": 0, "disagree": 0, "too_close_to_tell": 1}, "mean_difference": -7.05, "mean_absolute_difference_as_percent_of_the_mean_size": 5.5, "mean_absolute_difference_in_changes_between_members_as_percent_of_their_mean_size": null}}}, {"quantity": "the temperature at which the crystal's vapour pressure is 133 Pa, in K", "methods_and_checks": ["Plane-wave PAW DFT in VASP 6.6.1, at 520 eV, without spin–orbit coupling. rev-vdW-DF2 relaxed the crystal, with its cell and in its starting symmetry unless a mode at Γ proved clearly unstable, and the free molecule. r²SCAN-D4, r²SCAN+rVV10 and, in all but the dearest crystals, PBE0-D4 are single points on those structures. The compound is taken to stay this crystal and to evaporate whole: melting, other crystal forms, the loss of a ligand and decomposition weren't calculated, so a value doesn't show that it can be sublimed. Every method shares rev-vdW-DF2's harmonic vibrations. The crystal has no thermal expansion or disorder, which overstates the entropy of sublimation and the pressure. The gas is ideal, with one conformer and any mirror image. Above its melting point the real pressure is the liquid's, which is lower. In a check against measurements, rev-vdW-DF2 met our marks for enthalpies and temperatures, but missed our mark for changes between like compounds. They're mostly halides, carbonyls, cyclopentadienyls and β-diketonates, with no amide or alkoxide. Some vibrations, single points and gases' shapes were redone after its first scores. On 69 measured crystals the enthalpy's mean error was 13% in rev-vdW-DF2, 13% in r²SCAN-D4, 19% in r²SCAN+rVV10 and 11% in PBE0-D4, with biases of +8%, +3%, +17% and +3%. Part of that is the measurements', as two of one compound differ by 13% on average, in the 39 that have several. In rev-vdW-DF2 the change between 92 like pairs was off by 14 kJ/mol (81% of its mean size), with the right sign in 40 of the 53 changes of 10 kJ/mol or more. On 29, the kelvins at which a measured pressure is reached were off by 8%, 12%, 8% and 12%, in that order of methods, and the pressures by a mean 1.0, 1.6, 1.0 and 1.7 powers of ten. For the 16 metal-organics, hypothetical packings included, log10 of the calculated pressure over the measured one averaged +1.2, +1.9, +0.1 and +2.4, and 9 M(acac)3's entropies of sublimation were 12 to 20% too high, which r²SCAN+rVV10's high enthalpies offset. Hypothetical packings were off by 24% in 25 enthalpies and 15% in 6 temperatures, in rev-vdW-DF2. The worst temperature, ZrBr4's, was off by -44%."], "members": [{"member": "Pb(C4H10NS)2 in P2_12_12_1, COD 7026849", "rev-vdW-DF2": 457.0, "r²SCAN-D4": 423.0, "r²SCAN+rVV10": 474.0, "PBE0-D4": 431.0}, {"member": "Pb(C4H10NS)2 in P2_12_12_1, COD 7026850", "rev-vdW-DF2": 456.0, "r²SCAN-D4": 422.0, "r²SCAN+rVV10": 473.0, "PBE0-D4": 430.0}], "agreement": {"margin": 5.0, "all methods": {"on_each_member's_sign": {"agree": 2, "disagree": 0}, "on_each_pair's_order": {"agree": 0, "disagree": 0, "too_close_to_tell": 1}}, "r²SCAN-D4 against rev-vdW-DF2": {"on_each_member's_sign": {"agree": 2, "disagree": 0}, "on_each_pair's_order": {"agree": 0, "disagree": 0, "too_close_to_tell": 1}, "mean_difference": -34.0, "mean_absolute_difference_as_percent_of_the_mean_size": 7.4, "mean_absolute_difference_in_changes_between_members_as_percent_of_their_mean_size": null}, "r²SCAN+rVV10 against rev-vdW-DF2": {"on_each_member's_sign": {"agree": 2, "disagree": 0}, "on_each_pair's_order": {"agree": 0, "disagree": 0, "too_close_to_tell": 1}, "mean_difference": 17.0, "mean_absolute_difference_as_percent_of_the_mean_size": 3.7, "mean_absolute_difference_in_changes_between_members_as_percent_of_their_mean_size": null}, "PBE0-D4 against rev-vdW-DF2": {"on_each_member's_sign": {"agree": 2, "disagree": 0}, "on_each_pair's_order": {"agree": 0, "disagree": 0, "too_close_to_tell": 1}, "mean_difference": -26.0, "mean_absolute_difference_as_percent_of_the_mean_size": 5.7, "mean_absolute_difference_in_changes_between_members_as_percent_of_their_mean_size": null}}}]}